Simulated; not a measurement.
{"subject": "Diffusion of one Si adatom on Al(110)", "series": ["Adatoms on Al(110), in which the adatom changes", "Si adatoms on metals' fcc (110) faces, in which the substrate's metal changes"], "substrate": "The cell has Al₈₄ and one adatom, in 11.28 × 11.97 Å at 90°, and is 24.0 Å high. It was cut from the fcc crystal (a = 3.990 Å in r²SCAN+rVV10), with close-packed rows along x, and its lowest 36 atoms are held. The clean slab was relaxed in each semilocal method, also from one random shake, which found nothing lower by over 0.02 eV. No other reconstruction was tried, whatever the real face does.", "method": {"r²SCAN+rVV10": "Plane-wave PAW in the DFT code, with a cutoff of 450 eV (the middle of a smooth one), 3 × 3 k-points centred on Γ, Gaussian smearing of 0.15 eV extrapolated to zero, and a dipole correction. Sites and saddles were run without spin, unless a test of each found a lower magnetic state. Each site and saddle is converged to 0.03 eV/Å on DFT's own forces, and each saddle's DFT curvature along its path is negative or nearly zero, unless a doubt says otherwise. Forces had an SCF tolerance of 1e-6 eV an atom, which is looser than the default. Each energy had the default, and the program's search for lower electronic states.", "PBEsol": "Converged in the same way at its own lattice constant (+0.6%), with a cutoff of 420 eV. Its points began at r²SCAN+rVV10's, and it had no search of its own for other sites or paths.", "RPBE": "Converged in the same way at its own lattice constant (+1.9%), with a cutoff of 420 eV. Its points began at r²SCAN+rVV10's, and it had no search of its own for other sites or paths.", "search": "The learned potential PET-MAD-S v1.6.0, corrected to this case's 21 r²SCAN+rVV10 points, proposed the structures. From 7 unlike places it found 1 site and traced 2 paths between sites, and 2 exchanges with one surface atom, of which DFT followed the lowest if it came within about 0.6 eV of the hops. Every energy here is DFT's, but which sites a saddle joins, and the stability of each point in other directions, rest on that corrected potential.", "left_out": "The energies have no zero-point or thermal part, and no spin–orbit coupling. The cell is neutral, and the surface has no defects but those named."}, "known_errors": ["Against 87 measured barriers on flat faces, mostly of metals, r²SCAN+rVV10's median error is 26% (0.08 eV), more often too high than too low, which misses our mark of 20%. Between cases that share an adatom or a substrate and differ by over 0.1 eV, it has the right order in 169 of 186 pairs, with a mean error of 47% of the mean difference. The measurements have errors too, and those of different laboratories sometimes differ severalfold. On the 67 that all three have, the median errors are 25% in r²SCAN+rVV10, 26% in PBEsol and 19% in RPBE.", "Against 26 measured adsorption energies of metal atoms, nearly all on metals, r²SCAN+rVV10's median error is 26% (0.53 eV; always guessing the measured median gives 15%), and it binds too strongly in 21. That misses our mark of 10%.", "A harder search from other starts, begun on another potential, was made for 24 random cases of this sort. It changed none of 31 barriers by over 0.03 eV, and 2 more had a value in only one of the searches. Rearranged structures are only met by chance, and it met one over 0.1 eV below the usual search's lowest in 1 of those cases. In one its lowest site was 1.6 eV (20%) higher.", "In 15 random cases on flat metals, two more layers with a finer k-mesh and more vacuum changed barriers by a mean of 0.01 eV (2% of their mean size) and at most 0.03 eV, and adsorption energies by a mean of 0.04 eV (1% or less of their mean size) and at most 0.14 eV. In 1 case the larger cell gave no barrier. In one more the two cells' lowest sites were unlike structures, 2.8 eV apart.", "In 11 random cases on flat metals, a wider cell changed barriers by a mean of 0.01 eV (3% of their mean size) and at most 0.07 eV, and adsorption energies by a mean of 0.04 eV (1% of their mean size) and at most 0.11 eV. In one more the two cells' lowest sites were unlike structures, 1.1 eV apart."], "meanings": "An adsorption energy is from the clean slab and the free atom, and is negative where the atom binds. A barrier for hopping is the highest saddle on the lowest route that was found from the adatom's lowest site to a copy of it, less that site's energy. A structure counts as rearranged, and not as a site, if an atom of the slab has left its place, or if the adatom lies over 2 Å below where it would touch the slab from above (by covalent radii). In an exchange the adatom takes a surface atom's place, and that atom becomes the adatom. Its barrier also counts from the lowest site.", "energies_eV": {"barrier for hopping, in the easiest direction": {"r²SCAN+rVV10": 0.814, "PBEsol": 0.759, "RPBE": 0.741}, "barrier for hopping, in any other direction": {"r²SCAN+rVV10": 1.009, "PBEsol": 0.987, "RPBE": 0.808}, "barrier for exchange with a surface atom": {"r²SCAN+rVV10": 0.953, "PBEsol": 0.833, "RPBE": 0.813}, "adsorption energy": {"r²SCAN+rVV10": -4.995, "PBEsol": -5.216, "RPBE": -4.494}}, "agreement_between_methods": ["The barrier for hopping spans 0.073 eV among these 3 methods, or 9% of their mean size.", "The adsorption energy spans 0.722 eV among these 3 methods, or 15% of their mean size.", "Of the easiest hop and exchange, the easiest hop is lower in r²SCAN+rVV10, PBEsol and RPBE.", "They agree on the sign of each energy that more than one of them gives."], "rates_per_second": {"about": "At 25, 100, 250 and 400 °C, for crossing one copy of that saddle from the site that its barrier counts from, by transition-state theory with no tunnelling or recrossing. Every method takes r²SCAN+rVV10's prefactors, which treat the adatom alone, on a held slab, as a quantum harmonic oscillator. The prefactors haven't been checked against measurements, and an error of 0.1 eV in a barrier changes a rate 49-fold at 25 °C and 5.6-fold at 400 °C.", "hopping, in the easiest direction": {"prefactor": "4.2e12, 4.2e12, 4.2e12, 4.2e12 (from vibrations of 5.7, 6.2 and 7.3 THz at the site, and 6.7 and 9.1 THz across the saddle)", "r²SCAN+rVV10": "7.3e-2, 4.3e1, 6.0e4, 3.4e6", "PBEsol": "6.2e-1, 2.4e2, 2.0e5, 8.7e6", "RPBE": "1.2e0, 4.1e2, 3.1e5, 1.2e7", "fastest_over_slowest": "17, 9.7, 5, 3.5"}, "hopping, in any other direction": {"prefactor": "3.0e12, 3.1e12, 3.1e12, 3.1e12 (from vibrations of 5.7, 6.2 and 7.3 THz at the site, and 7.7 and 10.6 THz across the saddle)", "r²SCAN+rVV10": "2.6e-5, 7.2e-2, 5.9e2, 8.7e4", "PBEsol": "6.2e-5, 1.4e-1, 9.6e2, 1.3e5", "RPBE": "6.6e-2, 3.7e1, 5.1e4, 2.8e6", "fastest_over_slowest": "2.5e3, 5.2e2, 86, 32"}, "exchange with a surface atom": {"prefactor": "4.2e12, 4.2e12, 4.2e12, 4.2e12 (assumed to be that for hopping in the easiest direction, so these rates may be tenfold off or more)", "r²SCAN+rVV10": "3.3e-4, 5.6e-1, 2.8e3, 3.1e5", "PBEsol": "3.5e-2, 2.4e1, 4.0e4, 2.4e6", "RPBE": "7.6e-2, 4.4e1, 6.2e4, 3.4e6", "fastest_over_slowest": "2.3e2, 78, 22, 11"}}, "routes_in_r²SCAN+rVV10": {"barrier for hopping, in the easiest direction": "The route runs along the close-packed rows. On the corrected potential the route has 1 move, of 2.8 Å, and advances by (-2.8, 0.0) Å.", "barrier for hopping, in any other direction": "The route runs across the close-packed rows. On the corrected potential the route has 1 move, of 4.0 Å, and advances by (0.0, 4.0) Å.", "barrier for exchange with a surface atom": "On the corrected potential the Al atom that is pushed out ends 4.7 Å from where the adatom was, across the close-packed rows."}, "sites_and_saddles_in_r²SCAN+rVV10": {"lowest site": {"place": "a hollow of the trough", "nearest_neighbours_A": "1 Al at 2.57, 4 Al at 2.60", "height_over_the_clean_slab's_outermost_atom_A": 1.16, "most_displaced_atom_of_the_slab": "Al, by 0.20 Å", "adatom's_Bader_charge_e": -2.01, "adatom's_Hirshfeld_moment_muB": 0.0, "change_in_the_work_function_eV": 0.16, "atoms_around_the_adatom_A": "Si 0.00 0.00 0.00; Al 0.00 0.00 -2.57; Al 1.47 1.85 -1.08; Al -1.47 1.85 -1.08; Al -1.47 -1.85 -1.08; Al 1.47 -1.85 -1.08; Al 2.88 0.00 -2.57; Al -2.88 0.00 -2.57"}, "saddle of the hop in the easiest direction": {"energy_over_the_lowest_site_eV": 0.814, "place": "a long bridge, in the trough", "nearest_neighbours_A": "2 Al at 2.42, 1 Al at 2.70, 1 Al at 2.71", "height_over_the_clean_slab's_outermost_atom_A": 1.16, "most_displaced_atom_of_the_slab": "Al, by 0.18 Å", "adatom's_Bader_charge_e": -1.77, "adatom's_Hirshfeld_moment_muB": 0.0, "change_in_the_work_function_eV": 0.16, "adatom's_rough_share_of_the_motion_along_the_path": 0.9, "atoms_around_the_adatom_A": "Si 0.00 0.00 0.00; Al -0.01 2.16 -1.09; Al -0.01 -2.16 -1.09; Al 1.39 0.00 -2.32; Al -1.40 0.00 -2.32; Al 2.87 2.04 -1.14; Al 2.87 -2.04 -1.14; Al -2.88 -2.04 -1.14; Al -2.88 2.05 -1.14"}, "saddle of the hop in another direction": {"energy_over_the_lowest_site_eV": 1.009, "place": "a short bridge, on a row", "nearest_neighbours_A": "2 Al at 2.34", "height_over_the_clean_slab's_outermost_atom_A": 1.47, "most_displaced_atom_of_the_slab": "Al, by 0.53 Å", "adatom's_Hirshfeld_moment_muB": 0.0, "change_in_the_work_function_eV": 0.19, "adatom's_rough_share_of_the_motion_along_the_path": 0.92, "atoms_around_the_adatom_A": "Si 0.00 0.00 0.00; Al -1.89 0.00 -1.39; Al 1.89 0.00 -1.38; Al 0.00 1.75 -2.29; Al 0.00 -1.75 -2.29; Al -1.39 0.00 -4.16; Al 1.40 0.00 -4.16"}, "saddle of the exchange": {"energy_over_the_lowest_site_eV": 0.953, "nearest_neighbours_A": "1 Al at 2.51, 2 Al at 2.52, 1 Al at 2.73, 1 Al at 3.01", "height_over_the_clean_slab's_outermost_atom_A": 0.58, "most_displaced_atom_of_the_slab": "Al, by 1.76 Å, with its neighbours 1 Si at 2.51, 1 Al at 2.66, 1 Al at 2.69, 1 Al at 2.74, 1 Al at 2.95 Å", "adatom's_Bader_charge_e": -1.64, "adatom's_Hirshfeld_moment_muB": 0.0, "change_in_the_work_function_eV": 0.16, "adatom's_rough_share_of_the_motion_along_the_path": 0.58, "atoms_around_the_adatom_A": "Si 0.00 0.00 0.00; Al -1.26 -2.13 0.40; Al 2.36 -0.70 -0.54; Al 0.94 1.14 -2.05; Al -1.91 0.93 -1.72; Al -0.49 2.93 -0.48; Al 0.74 -2.63 -1.71; Al -0.57 -0.86 -3.40; Al -3.52 -1.03 -0.49; Al 2.31 3.11 -0.60; Al -2.07 -2.85 -2.06; Al 2.25 -0.86 -3.37"}, "end of the exchange": {"energy_over_the_lowest_site_eV": 0.476, "nearest_neighbours_A": "1 Al at 2.61, 1 Al at 2.64, 1 Al at 2.70, 2 Al at 2.71, 1 Al at 2.73, 1 Al at 2.74, 1 Al at 3.05", "height_over_the_clean_slab's_outermost_atom_A": -0.07, "most_displaced_atom_of_the_slab": "Al, by 2.59 Å, with its neighbours 1 Si at 2.61, 1 Al at 2.68, 1 Al at 2.71, 1 Al at 2.73, 1 Al at 2.86 Å", "place": "in the place of the atom that it pushed out", "adatom's_Bader_charge_e": -1.78, "adatom's_Hirshfeld_moment_muB": 0.0, "change_in_the_work_function_eV": 0.16, "atoms_around_the_adatom_A": "Si 0.00 0.00 0.00; Al -1.37 -1.72 1.41; Al 1.33 -1.88 -1.28; Al -0.11 0.11 -2.69; Al -1.52 1.98 -1.05; Al 2.71 0.08 0.03; Al 1.30 2.09 -1.19; Al -1.53 -1.85 -1.31; Al -3.04 -0.02 0.20; Al -0.09 -3.77 0.18; Al 2.71 0.12 -2.73; Al -2.94 0.11 -2.67; Al -0.12 4.10 0.07"}}, "clean_surface": {"work_function_eV": {"r²SCAN+rVV10": 4.03, "PBEsol": 4.01, "RPBE": 3.91}}, "free_atom": {"moment_muB": {"r²SCAN+rVV10": 2.0, "PBEsol": 2.0, "RPBE": 2.0}}, "run_times": ["r²SCAN+rVV10 relaxation of a bulk metal in the DFT code (1 atoms): 7 s on 8 vCPUs (AMD EPYC).", "r²SCAN+rVV10 relaxation of a clean slab (84 atoms): 137 s on 16 vCPUs (AMD EPYC).", "search for sites and paths on the learned potential PET-MAD-S v1.6.0 (85 atoms): 272 s on 8 vCPUs (AMD EPYC).", "r²SCAN+rVV10 single points that steer the search in the DFT code, 3 runs (85 atoms): 11 to 13 s each on one H100.", "search for sites and paths on the learned potential PET-MAD-S v1.6.0, corrected to the DFT points so far, 2 runs (85 atoms): 424 to 626 s each on 8 vCPUs (AMD EPYC).", "r²SCAN+rVV10 points that settle a minimum, and its search for lower states, in the DFT code, 2 runs (85 atoms): 36 to 37 s each on one H100.", "r²SCAN+rVV10 points that settle a saddle, and its search for lower states, in the DFT code, 3 runs (85 atoms): 28 to 45 s each on one H100.", "r²SCAN+rVV10 single point of a clean slab, with the search for lower states, in the DFT code (84 atoms): 140 s on 16 vCPUs (AMD EPYC).", "r²SCAN+rVV10 states of a free atom in the DFT code (1 atoms): 172 s on 8 vCPUs (AMD EPYC).", "r²SCAN+rVV10 single points for the adatom's vibrations in the DFT code, 3 runs (85 atoms): 15 to 20 s each on one H100.", "PBEsol relaxation of a bulk metal in the DFT code (1 atoms): 5 s on 8 vCPUs (AMD EPYC).", "PBEsol relaxation of a clean slab, 2 runs (84 atoms): 12 to 55 s each on 16 vCPUs (AMD EPYC).", "PBEsol single point of a clean slab, with the search for lower states, in the DFT code (84 atoms): 99 s on 16 vCPUs (AMD EPYC).", "PBEsol states of a free atom in the DFT code (1 atoms): 39 s on 8 vCPUs (AMD EPYC).", "PBEsol points that settle a minimum, and its search for lower states, in the DFT code (85 atoms): 20 s on one H100.", "PBEsol points that settle a saddle, and its search for lower states, in the DFT code, 3 runs (85 atoms): 21 to 35 s each on one H100.", "RPBE relaxation of a bulk metal in the DFT code (1 atoms): 6 s on 8 vCPUs (AMD EPYC).", "RPBE relaxation of a clean slab, 2 runs (84 atoms): 13 to 66 s each on 16 vCPUs (AMD EPYC).", "RPBE single point of a clean slab, with the search for lower states, in the DFT code (84 atoms): 122 s on 16 vCPUs (AMD EPYC).", "RPBE states of a free atom in the DFT code (1 atoms): 31 s on 8 vCPUs (AMD EPYC).", "RPBE points that settle a minimum, and its search for lower states, in the DFT code (85 atoms): 26 s on one H100.", "RPBE points that settle a saddle, and its search for lower states, in the DFT code, 3 runs (85 atoms): 23 to 49 s each on one H100."]}